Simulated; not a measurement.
{"material": "amorphous Hf₀.₈Al₀.₂O₁.₉ on Ge", "family": "amorphous insulators on silicon, germanium and other cubic channels", "design": {"channel": "Ge", "host": "Hf", "guest": "Al", "share": 0.2, "nitrogen": 0}, "what": "one periodic stack of amorphous Hf₀.₈Al₀.₂O₁.₉ and Ge(001), with two interfaces", "formula": "Al8Hf32Ge88O92", "method": "A stack is periodic, with two abrupt interfaces on Ge(001), and has no native oxide, interlayer, hydrogen or fixed charge. The insulator has just enough extra anions to take the electrons of the faces' cut bonds. The insulator was melted and quenched between the faces by the learned potential PET-MAD, with every mass set to 25 u, under restraints that keep the channel whole, its back bonds free of anions, the anions apart and the film unpolarised. Then r²SCAN relaxed it for up to about eight steps at one k-point, with the channel's inner planes held, and lined up the two sides by the potentials at their atoms. The insulator's edges are medians over 6 cells of the glass alone, which PET-MAD quenched and r²SCAN relaxed. They are from PBE0 with 1/ε∞ of exact exchange, in one snapshot of PET-MAD's zero-point and 300 K vibrations. The channel's edges are HSE06's at r²SCAN's lattice, with the valence edge raised as spin–orbit coupling raises r²SCAN's. The code is our DFT code, but for the channel's lattice and spin–orbit shift and the glass's ε∞, which are VASP's.", "check_against_measurements": {"summary": "This method failed its check, against internal photoemission from one group on 12 channels and photoemission from seven groups on silicon. Between channels, a change in the insulator's conduction edge over the channel's valence edge was 0.68 eV off (root mean square), where 0.5 was allowed and predicting no change gives 0.70. A change of insulator was 0.69 eV off for electrons, against 0.64, and 0.87 for holes, against 0.92. Without silica, both were about twice as far off as predicting no change. Against internal photoemission, the conduction edges of insulators other than silica lay 0.5 eV too low on silicon, on average, and 0.5 eV too high on germanium. Barriers for holes were 0.7 eV too high on average, and Al₂O₃'s and HfO₂'s on silicon 0.9 to 2.3 eV too high. Nine of the alloy channels weren't compared, SiGe among them. The channel's gap, which the barrier for electrons subtracts, is unchecked, as are the density, the permittivity and the bonds.", "properties": {}}, "caveats": ["The potential feels no long-range field, and it sets where the ions near the interface end up, and so the interface's dipole. Melting eight pairs again in r²SCAN moved their mean barriers by up to 0.7 eV, and the standard errors leave that out.", "A stack has a gap if r²SCAN gives it over 0.3 eV at its one k-point. The others are averaged in, and the mean is unsound if they are the majority.", "By our own rule, a cell is partly crystallised if its cations' strongest Bragg peak is over half a perfect crystal's. Glassy ones have 0.15 to 0.4 of it, and some lie between.", "The hybrid's gaps of these glasses can miss those of real films by about 2 eV either way. Silica's is 9.9 eV against a measured 8.9 (Afanas'ev and Stesmans, 2000)."], "against_photoemission": "This very pair wasn't compared. In the check's HfO₂ on Ge, the insulator's conduction edge over the channel's valence edge is 0.52 eV above one group's measured value, and the barrier for holes is within 0.1 eV of what follows from that group's gap of the insulator. This design may miss by another amount.", "this_stack": {"electron_barrier_ev": 2.937, "hole_barrier_ev": 2.834, "r2scan_gap_at_one_k_point_ev": 0.11}, "mean_of_all_stacks": {"electron_barrier_ev": 2.818, "hole_barrier_ev": 2.953, "percent_with_a_gap": 90.0}, "partly_crystallised": false, "strongest_bragg_peak_of_the_cations": 0.243, "mean_atom_of_the_channel_faces": {"bonds_to_insulator_anions": 1.938, "bonds_to_insulator_cations": 0.0, "bonds_along_the_face": 0.125, "share_with_under_four_bonds": 0.125}, "largest_force_left_ev_angstrom": 0.064, "quench_ps": 14.1, "structure_from_learned_potential": {"lattice_angstrom": [[11.361, 0.0, 0.0], [0.0, 11.361, 0.0], [0.0, 0.0, 30.538]], "sites_fractional": [["Ge", 0.9951, 0.9856, 0.4631], ["Ge", 0.2908, 0.2892, 0.4721], ["Ge", 0.9959, 0.5326, 0.4606], ["Ge", 0.2405, 0.7429, 0.4803], ["Ge", 0.5128, 0.0212, 0.4645], ["Ge", 0.7368, 0.2206, 0.4604], ["Ge", 0.5194, 0.4897, 0.4643], ["Ge", 0.7565, 0.8351, 0.4928], ["Ge", 0.1292, 0.3831, 0.4243], ["Ge", 0.3729, 0.1333, 0.4202], ["Ge", 0.1387, 0.8663, 0.4209], ["Ge", 0.3757, 0.6301, 0.4259], ["Ge", 0.637, 0.3713, 0.4146], ["Ge", 0.8827, 0.1183, 0.4159], ["Ge", 0.6307, 0.8704, 0.4242], ["Ge", 0.853, 0.6541, 0.4177], ["Ge", 0.0056, 0.2549, 0.3744], ["Ge", 0.2496, 0.0024, 0.3742], ["Ge", 0.0027, 0.7526, 0.3724], ["Ge", 0.2546, 0.5036, 0.3749], ["Ge", 0.5008, 0.2508, 0.3719], ["Ge", 0.7494, 0.9956, 0.3729], ["Ge", 0.5012, 0.7486, 0.3761], ["Ge", 0.7572, 0.5045, 0.3713], ["Ge", 0.125, 0.125, 0.3255], ["Ge", 0.375, 0.375, 0.3255], ["Ge", 0.125, 0.625, 0.3255], ["Ge", 0.375, 0.875, 0.3255], ["Ge", 0.625, 0.125, 0.3255], ["Ge", 0.875, 0.375, 0.3255], ["Ge", 0.625, 0.625, 0.3255], ["Ge", 0.875, 0.875, 0.3255], ["Ge", 0.0, 0.0, 0.279], ["Ge", 0.25, 0.25, 0.279], ["Ge", 0.0, 0.5, 0.279], ["Ge", 0.25, 0.75, 0.279], ["Ge", 0.5, 0.0, 0.279], ["Ge", 0.75, 0.25, 0.279], ["Ge", 0.5, 0.5, 0.279], ["Ge", 0.75, 0.75, 0.279], ["Ge", 0.125, 0.375, 0.2325], ["Ge", 0.375, 0.125, 0.2325], ["Ge", 0.125, 0.875, 0.2325], ["Ge", 0.375, 0.625, 0.2325], ["Ge", 0.625, 0.375, 0.2325], ["Ge", 0.875, 0.125, 0.2325], ["Ge", 0.625, 0.875, 0.2325], ["Ge", 0.875, 0.625, 0.2325], ["Ge", 0.0, 0.25, 0.186], ["Ge", 0.25, 0.0, 0.186], ["Ge", 0.0, 0.75, 0.186], ["Ge", 0.25, 0.5, 0.186], ["Ge", 0.5, 0.25, 0.186], ["Ge", 0.75, 0.0, 0.186], ["Ge", 0.5, 0.75, 0.186], ["Ge", 0.75, 0.5, 0.186], ["Ge", 0.125, 0.125, 0.1395], ["Ge", 0.375, 0.375, 0.1395], ["Ge", 0.125, 0.625, 0.1395], ["Ge", 0.375, 0.875, 0.1395], ["Ge", 0.625, 0.125, 0.1395], ["Ge", 0.875, 0.375, 0.1395], ["Ge", 0.625, 0.625, 0.1395], ["Ge", 0.875, 0.875, 0.1395], ["Ge", 0.9963, 0.9949, 0.0901], ["Ge", 0.251, 0.2493, 0.096], ["Ge", 0.002, 0.4978, 0.091], ["Ge", 0.2537, 0.7482, 0.092], ["Ge", 0.4977, 0.9995, 0.0938], ["Ge", 0.7565, 0.2439, 0.0911], ["Ge", 0.5086, 0.4941, 0.096], ["Ge", 0.7551, 0.7511, 0.09], ["Ge", 0.131, 0.3672, 0.0473], ["Ge", 0.3537, 0.1088, 0.0505], ["Ge", 0.1342, 0.8743, 0.0442], ["Ge", 0.383, 0.6134, 0.0518], ["Ge", 0.628, 0.3715, 0.0483], ["Ge", 0.8588, 0.1078, 0.0391], ["Ge", 0.6172, 0.8756, 0.0455], ["Ge", 0.8773, 0.6173, 0.0426], ["Ge", 0.0346, 0.2064, 0.008], ["Ge", 0.1795, 0.0415, 0.9924], ["Ge", 0.0033, 0.751, 0.9974], ["Ge", 0.2933, 0.4632, 0.0051], ["Ge", 0.4816, 0.246, 0.0125], ["Ge", 0.6641, 0.0262, 0.9863], ["Ge", 0.5129, 0.723, 0.0035], ["Ge", 0.7274, 0.5118, 0.9974], ["O", 0.1709, 0.001, 0.5921], ["Al", 0.9629, 0.1765, 0.9106], ["O", 0.2526, 0.4189, 0.6062], ["O", 0.1045, 0.3432, 0.734], ["O", 0.7887, 0.4627, 0.9489], ["O", 0.1976, 0.8184, 0.7834], ["O", 0.5384, 0.8233, 0.5827], ["Hf", 0.2424, 0.0715, 0.8966], ["O", 0.5237, 0.7744, 0.6706], ["O", 0.5843, 0.1605, 0.9808], ["O", 0.8638, 0.0299, 0.7077], ["O", 0.4743, 0.6762, 0.7567], ["O", 0.8948, 0.621, 0.5933], ["O", 0.0563, 0.8995, 0.8595], ["O", 0.1013, 0.9973, 0.9414], ["O", 0.0183, 0.8059, 0.7051], ["Hf", 0.1697, 0.5972, 0.9106], ["Hf", 0.381, 0.3668, 0.5641], ["O", 0.8265, 0.5982, 0.868], ["Al", 0.2055, 0.8553, 0.8444], ["O", 0.4358, 0.9408, 0.764], ["Hf", 0.7533, 0.1619, 0.7041], ["Hf", 0.7616, 0.5426, 0.5445], ["O", 0.6719, 0.1683, 0.8539], ["O", 0.915, 0.2509, 0.6936], ["O", 0.2226, 0.0166, 0.8256], ["O", 0.0183, 0.0512, 0.5136], ["Al", 0.2663, 0.5744, 0.6052], ["O", 0.0428, 0.49, 0.9198], ["Hf", 0.0158, 0.6637, 0.5469], ["O", 0.5254, 0.3453, 0.6026], ["O", 0.3, 0.9443, 0.6956], ["O", 0.3386, 0.6459, 0.6486], ["O", 0.3466, 0.2152, 0.6079], ["Hf", 0.5819, 0.401, 0.7826], ["Hf", 0.2593, 0.9791, 0.7594], ["O", 0.6848, 0.538, 0.7549], ["O", 0.7931, 0.246, 0.5127], ["Hf", 0.554, 0.8192, 0.795], ["O", 0.6999, 0.7151, 0.8116], ["O", 0.0855, 0.0314, 0.6732], ["O", 0.7884, 0.7122, 0.6826], ["Hf", 0.7986, 0.238, 0.8197], ["O", 0.3138, 0.9069, 0.8874], ["O", 0.4156, 0.3916, 0.493], ["O", 0.4322, 0.7549, 0.8397], ["Hf", 0.5054, 0.6785, 0.6122], ["O", 0.9749, 0.4501, 0.8328], ["O", 0.3372, 0.2112, 0.8834], ["Hf", 0.2497, 0.0625, 0.6424], ["O", 0.1387, 0.6416, 0.5897], ["O", 0.9, 0.8572, 0.9796], ["O", 0.2829, 0.5018, 0.8695], ["O", 0.9622, 0.6665, 0.7839], ["Hf", 0.3133, 0.3128, 0.7423], ["O", 0.9427, 0.8698, 0.6301], ["Al", 0.9668, 0.938, 0.6822], ["O", 0.0067, 0.8297, 0.5443], ["O", 0.8885, 0.8694, 0.4652], ["Hf", 0.0626, 0.1646, 0.7173], ["O", 0.7292, 0.4064, 0.8244], ["Hf", 0.3468, 0.3456, 0.845], ["Hf", 0.8291, 0.5575, 0.8006], ["Hf", 0.0309, 0.053, 0.82], ["O", 0.8162, 0.8464, 0.8832], ["O", 0.6259, 0.512, 0.5056], ["O", 0.0398, 0.587, 0.6911], ["Hf", 0.0064, 0.983, 0.5746], ["O", 0.4593, 0.4373, 0.7372], ["O", 0.6046, 0.7204, 0.8993], ["Hf", 0.9338, 0.6975, 0.6516], ["O", 0.8541, 0.0535, 0.8271], ["O", 0.8726, 0.0505, 0.9174], ["O", 0.1089, 0.6313, 0.4866], ["O", 0.2401, 0.152, 0.7447], ["Hf", 0.7268, 0.0144, 0.8749], ["O", 0.7666, 0.3856, 0.5823], ["Hf", 0.5139, 0.1758, 0.6376], ["O", 0.61, 0.1408, 0.4767], ["Hf", 0.381, 0.575, 0.7083], ["O", 0.6214, 0.6219, 0.9848], ["O", 0.9106, 0.4389, 0.7582], ["O", 0.0629, 0.7339, 0.9411], ["O", 0.1711, 0.2216, 0.6639], ["O", 0.6125, 0.1002, 0.5843], ["O", 0.89, 0.1118, 0.5933], ["Al", 0.5788, 0.9566, 0.5575], ["O", 0.001, 0.2583, 0.9556], ["Al", 0.7321, 0.7212, 0.869], ["O", 0.7194, 0.9387, 0.5323], ["O", 0.4377, 0.2784, 0.7926], ["Al", 0.0491, 0.365, 0.7913], ["O", 0.79, 0.7019, 0.5185], ["O", 0.0696, 0.0147, 0.7583], ["O", 0.9826, 0.2193, 0.7919], ["Hf", 0.093, 0.6994, 0.7476], ["O", 0.5979, 0.075, 0.6907], ["O", 0.876, 0.2756, 0.8805], ["Hf", 0.9626, 0.89, 0.918], ["O", 0.7041, 0.2477, 0.7595], ["O", 0.6881, 0.2535, 0.6504], ["O", 0.398, 0.5605, 0.5726], ["Al", 0.2854, 0.3186, 0.6502], ["Hf", 0.6691, 0.4365, 0.6357], ["O", 0.4713, 0.9774, 0.5165], ["O", 0.4027, 0.2455, 0.6864], ["Hf", 0.8927, 0.4494, 0.8951], ["Hf", 0.7597, 0.2043, 0.5737], ["O", 0.4407, 0.7953, 0.9611], ["O", 0.4693, 0.4846, 0.8256], ["O", 0.6311, 0.8481, 0.7367], ["O", 0.5892, 0.9249, 0.848], ["O", 0.3957, 0.3567, 0.9841], ["Hf", 0.4908, 0.8447, 0.9009], ["O", 0.6506, 0.5833, 0.5952], ["O", 0.2803, 0.4345, 0.691], ["O", 0.2521, 0.5974, 0.7588], ["O", 0.5554, 0.5564, 0.6713], ["O", 0.0829, 0.1469, 0.8751], ["Hf", 0.6425, 0.6794, 0.7133], ["Hf", 0.3422, 0.6175, 0.819], ["O", 0.6289, 0.9712, 0.9325], ["O", 0.3008, 0.0829, 0.9594], ["O", 0.4308, 0.0175, 0.6384], ["O", 0.2675, 0.2648, 0.5273], ["O", 0.8152, 0.4745, 0.6678], ["O", 0.9313, 0.5106, 0.5145], ["Hf", 0.4884, 0.933, 0.6969], ["Hf", 0.9596, 0.4255, 0.6989], ["O", 0.2081, 0.7015, 0.8567], ["O", 0.2616, 0.5593, 0.9622], ["O", 0.2126, 0.3524, 0.8037]]}, "structure_after_r2scan": {"lattice_angstrom": [[11.361, 0.0, 0.0], [0.0, 11.361, 0.0], [0.0, 0.0, 30.538]], "sites_fractional": [["Ge", 0.9872, 0.9877, 0.4634], ["Ge", 0.2846, 0.2882, 0.4702], ["Ge", 0.9963, 0.5264, 0.4623], ["Ge", 0.2355, 0.7395, 0.4819], ["Ge", 0.5081, 0.0167, 0.4606], ["Ge", 0.7326, 0.2215, 0.4603], ["Ge", 0.5095, 0.4902, 0.4627], ["Ge", 0.7518, 0.8323, 0.4902], ["Ge", 0.1273, 0.3823, 0.422], ["Ge", 0.3682, 0.1332, 0.4182], ["Ge", 0.1359, 0.8688, 0.4227], ["Ge", 0.3694, 0.6323, 0.4254], ["Ge", 0.6308, 0.3715, 0.415], ["Ge", 0.8807, 0.123, 0.4156], ["Ge", 0.6288, 0.8661, 0.421], ["Ge", 0.8656, 0.6402, 0.4149], ["Ge", 0.0038, 0.254, 0.373], ["Ge", 0.2465, 0.9994, 0.3735], ["Ge", 0.0053, 0.7567, 0.3727], ["Ge", 0.2544, 0.5049, 0.3742], ["Ge", 0.4995, 0.2494, 0.3713], ["Ge", 0.7494, 0.9969, 0.3728], ["Ge", 0.4975, 0.7452, 0.3747], ["Ge", 0.7516, 0.5023, 0.3709], ["Ge", 0.125, 0.125, 0.3255], ["Ge", 0.375, 0.375, 0.3255], ["Ge", 0.125, 0.625, 0.3255], ["Ge", 0.375, 0.875, 0.3255], ["Ge", 0.625, 0.125, 0.3255], ["Ge", 0.875, 0.375, 0.3255], ["Ge", 0.625, 0.625, 0.3255], ["Ge", 0.875, 0.875, 0.3255], ["Ge", 0.0, 0.0, 0.279], ["Ge", 0.25, 0.25, 0.279], ["Ge", 0.0, 0.5, 0.279], ["Ge", 0.25, 0.75, 0.279], ["Ge", 0.5, 0.0, 0.279], ["Ge", 0.75, 0.25, 0.279], ["Ge", 0.5, 0.5, 0.279], ["Ge", 0.75, 0.75, 0.279], ["Ge", 0.125, 0.375, 0.2325], ["Ge", 0.375, 0.125, 0.2325], ["Ge", 0.125, 0.875, 0.2325], ["Ge", 0.375, 0.625, 0.2325], ["Ge", 0.625, 0.375, 0.2325], ["Ge", 0.875, 0.125, 0.2325], ["Ge", 0.625, 0.875, 0.2325], ["Ge", 0.875, 0.625, 0.2325], ["Ge", 0.0, 0.25, 0.186], ["Ge", 0.25, 0.0, 0.186], ["Ge", 0.0, 0.75, 0.186], ["Ge", 0.25, 0.5, 0.186], ["Ge", 0.5, 0.25, 0.186], ["Ge", 0.75, 0.0, 0.186], ["Ge", 0.5, 0.75, 0.186], ["Ge", 0.75, 0.5, 0.186], ["Ge", 0.125, 0.125, 0.1395], ["Ge", 0.375, 0.375, 0.1395], ["Ge", 0.125, 0.625, 0.1395], ["Ge", 0.375, 0.875, 0.1395], ["Ge", 0.625, 0.125, 0.1395], ["Ge", 0.875, 0.375, 0.1395], ["Ge", 0.625, 0.625, 0.1395], ["Ge", 0.875, 0.875, 0.1395], ["Ge", 0.9928, 0.9975, 0.0902], ["Ge", 0.2463, 0.2506, 0.0949], ["Ge", 0.0008, 0.4995, 0.0911], ["Ge", 0.2514, 0.7498, 0.0921], ["Ge", 0.4983, 0.9967, 0.0932], ["Ge", 0.7537, 0.2453, 0.0914], ["Ge", 0.5053, 0.4972, 0.0957], ["Ge", 0.755, 0.7528, 0.0895], ["Ge", 0.1271, 0.3705, 0.0456], ["Ge", 0.3598, 0.1142, 0.0506], ["Ge", 0.1329, 0.8804, 0.0442], ["Ge", 0.3784, 0.6154, 0.0507], ["Ge", 0.6271, 0.3756, 0.0485], ["Ge", 0.8539, 0.11, 0.0393], ["Ge", 0.6144, 0.8722, 0.0438], ["Ge", 0.8762, 0.6197, 0.042], ["Ge", 0.0222, 0.2135, 0.0077], ["Ge", 0.1622, 0.0477, 0.9911], ["Ge", 0.9987, 0.7582, 0.9975], ["Ge", 0.2909, 0.4648, 0.0038], ["Ge", 0.4826, 0.2519, 0.0112], ["Ge", 0.6549, 0.026, 0.9846], ["Ge", 0.5076, 0.7226, 0.002], ["Ge", 0.7238, 0.5167, 0.9973], ["O", 0.1563, 0.0006, 0.5906], ["Al", 0.9474, 0.1781, 0.9098], ["O", 0.235, 0.4199, 0.6049], ["O", 0.0882, 0.3446, 0.7327], ["O", 0.7815, 0.4636, 0.9487], ["O", 0.1809, 0.8192, 0.7822], ["O", 0.5226, 0.8216, 0.579], ["Hf", 0.2259, 0.0724, 0.896], ["O", 0.51, 0.778, 0.6675], ["O", 0.5788, 0.1619, 0.9785], ["O", 0.8417, 0.0261, 0.7053], ["O", 0.4585, 0.6783, 0.7538], ["O", 0.8765, 0.6238, 0.5912], ["O", 0.0422, 0.9006, 0.8591], ["O", 0.0855, 0.0013, 0.9408], ["O", 0.0038, 0.8058, 0.7028], ["Hf", 0.1591, 0.6001, 0.9102], ["Hf", 0.364, 0.3683, 0.563], ["O", 0.8099, 0.5973, 0.8665], ["Al", 0.1905, 0.8567, 0.8437], ["O", 0.4208, 0.9412, 0.7626], ["Hf", 0.7373, 0.1615, 0.7021], ["Hf", 0.7496, 0.5425, 0.5439], ["O", 0.6567, 0.1688, 0.8519], ["O", 0.899, 0.2495, 0.6921], ["O", 0.2075, 0.0172, 0.8247], ["O", 0.0005, 0.0542, 0.5139], ["Al", 0.2479, 0.5754, 0.6045], ["O", 0.0312, 0.4944, 0.9175], ["Hf", 0.9995, 0.6662, 0.5457], ["O", 0.5111, 0.3449, 0.5996], ["O", 0.2833, 0.9453, 0.6947], ["O", 0.3229, 0.6475, 0.647], ["O", 0.3295, 0.2171, 0.6059], ["Hf", 0.5656, 0.4024, 0.7806], ["Hf", 0.2451, 0.9795, 0.7588], ["O", 0.668, 0.5397, 0.7529], ["O", 0.773, 0.2428, 0.5143], ["Hf", 0.539, 0.8198, 0.7935], ["O", 0.6862, 0.7164, 0.8099], ["O", 0.066, 0.0327, 0.6715], ["O", 0.7731, 0.7114, 0.6801], ["Hf", 0.7836, 0.2393, 0.8182], ["O", 0.2995, 0.9087, 0.8867], ["O", 0.4066, 0.39, 0.4906], ["O", 0.4166, 0.7565, 0.8379], ["Hf", 0.4884, 0.6796, 0.6102], ["O", 0.9583, 0.4502, 0.8308], ["O", 0.3177, 0.2128, 0.8818], ["Hf", 0.2318, 0.062, 0.6416], ["O", 0.1188, 0.644, 0.5903], ["O", 0.8895, 0.8578, 0.9793], ["O", 0.2681, 0.5039, 0.8678], ["O", 0.9455, 0.6659, 0.7813], ["Hf", 0.2974, 0.3136, 0.7409], ["O", 0.9268, 0.8697, 0.6283], ["Al", 0.949, 0.9377, 0.6809], ["O", 0.9922, 0.8323, 0.5417], ["O", 0.8779, 0.8743, 0.4603], ["Hf", 0.0481, 0.1658, 0.7164], ["O", 0.7119, 0.4064, 0.8222], ["Hf", 0.3301, 0.3476, 0.8437], ["Hf", 0.8117, 0.5582, 0.799], ["Hf", 0.0147, 0.0534, 0.8188], ["O", 0.8024, 0.8464, 0.8823], ["O", 0.6147, 0.5174, 0.5036], ["O", 0.0219, 0.5861, 0.6899], ["Hf", 0.9908, 0.9823, 0.5748], ["O", 0.4462, 0.4366, 0.7339], ["O", 0.5897, 0.7206, 0.8968], ["Hf", 0.9197, 0.6971, 0.6503], ["O", 0.8387, 0.0537, 0.8257], ["O", 0.8571, 0.0521, 0.9165], ["O", 0.1022, 0.6303, 0.4872], ["O", 0.2259, 0.1523, 0.743], ["Hf", 0.7121, 0.0156, 0.8734], ["O", 0.7525, 0.3894, 0.5808], ["Hf", 0.4957, 0.1743, 0.6358], ["O", 0.6074, 0.1338, 0.4689], ["Hf", 0.365, 0.5749, 0.7068], ["O", 0.6143, 0.6211, 0.9826], ["O", 0.8913, 0.4372, 0.7566], ["O", 0.055, 0.738, 0.941], ["O", 0.1549, 0.2218, 0.6627], ["O", 0.5978, 0.0963, 0.5822], ["O", 0.8731, 0.1103, 0.5931], ["Al", 0.5683, 0.9543, 0.555], ["O", 0.99, 0.2597, 0.9544], ["Al", 0.7182, 0.722, 0.8674], ["O", 0.7091, 0.9322, 0.5301], ["O", 0.4205, 0.2804, 0.7909], ["Al", 0.0332, 0.3659, 0.7898], ["O", 0.7918, 0.6974, 0.5133], ["O", 0.0544, 0.0158, 0.7569], ["O", 0.9679, 0.2194, 0.7903], ["Hf", 0.077, 0.6994, 0.7459], ["O", 0.5804, 0.0767, 0.6885], ["O", 0.8615, 0.2772, 0.8791], ["Hf", 0.9477, 0.8918, 0.9175], ["O", 0.6899, 0.2462, 0.7574], ["O", 0.674, 0.2523, 0.6468], ["O", 0.378, 0.5612, 0.5705], ["Al", 0.2678, 0.3191, 0.6488], ["Hf", 0.652, 0.4387, 0.6338], ["O", 0.465, 0.9753, 0.5124], ["O", 0.3863, 0.2459, 0.684], ["Hf", 0.8803, 0.4509, 0.8939], ["Hf", 0.743, 0.2051, 0.5762], ["O", 0.4318, 0.7948, 0.9601], ["O", 0.4519, 0.487, 0.8225], ["O", 0.6148, 0.8485, 0.7347], ["O", 0.5762, 0.9256, 0.8461], ["O", 0.3925, 0.358, 0.9824], ["Hf", 0.4782, 0.8458, 0.8997], ["O", 0.6342, 0.5849, 0.5927], ["O", 0.2644, 0.4351, 0.6892], ["O", 0.2357, 0.5984, 0.757], ["O", 0.5394, 0.5589, 0.6687], ["O", 0.0661, 0.1465, 0.8738], ["Hf", 0.6266, 0.681, 0.7112], ["Hf", 0.3252, 0.6197, 0.8176], ["O", 0.6138, 0.971, 0.931], ["O", 0.2862, 0.0866, 0.9595], ["O", 0.4129, 0.0172, 0.6366], ["O", 0.2522, 0.2676, 0.5248], ["O", 0.7977, 0.4727, 0.6662], ["O", 0.9239, 0.5058, 0.514], ["Hf", 0.4723, 0.9337, 0.6955], ["Hf", 0.9416, 0.4245, 0.6979], ["O", 0.1929, 0.7034, 0.8556], ["O", 0.2551, 0.5576, 0.9602], ["O", 0.196, 0.3539, 0.8023]]}, "definitions": "The barrier for holes is the channel's valence edge less the insulator's, and that for electrons is the insulator's conduction edge less the channel's. By our own rule, the glass's valence edge passes over one filled level for every 20 anions, which in oxides usually puts it 0.2 to 0.7 eV under the highest, and with nitrogen can put it further. Its conduction edge passes over up to as many empty levels that are spread over fewer than ten atoms.", "run_times": ["r²SCAN and HSE06 on the channel's crystal in our DFT code (8 atoms): 44 s on 16 vCPUs (Intel Xeon).", "melt, quench and vibrations of the glass with PET-MAD, 6 runs (116 atoms): 1,861 to 2,797 s each on 4 vCPUs (AMD EPYC).", "r²SCAN relaxation of the glass in our DFT code, 6 runs (116 atoms): 190 to 754 s each on 16 vCPUs (AMD EPYC, Intel Xeon).", "levels of the glass in our DFT code, once with HSE06 and twice with dielectric-dependent PBE0, 6 runs (116 atoms): 586 to 992 s each on 16 vCPUs (AMD EPYC, Intel Xeon).", "melt and quench of the insulator on the channel with PET-MAD, 10 runs (220 atoms): 719 to 1,246 s each on 16 vCPUs (AMD EPYC, Intel Xeon).", "r²SCAN relaxation of the stack in our DFT code, 10 runs (220 atoms): 280 to 566 s each on 16 vCPUs (AMD EPYC, Intel Xeon)."]}